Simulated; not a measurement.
{"formula": "SrCoRhAs2", "space_group": "I-4m2", "property": "altermagnetism and spin splitting", "method": {"name": "r²SCAN", "program": "dft", "known_error": "Its classing of a given order agreed with a second analysis for all 137 antiferromagnets in our tests, so it is as sure as the calculated order and structure."}, "notes": ["In the calculated order, spins are opposed in all of the Co–Co pairs at 4.08 Å and in none at 5.77 Å. The real crystal's pattern can be another.", "The remaining notes are on the crystal's structure and ground state.", "r²SCAN puts the magnetic metals Cr, Fe and Co too low in energy beside many of their compounds, so one that has been made can seem unstable, most of all where that element is among its competing phases.", "r²SCAN can give a metal moments that are too large, or that the real one lacks, and can choose the wrong order."], "structure": {"cell": {"a": 4.082, "c": 11.632}, "sites": [["Sr", "2a", 0, 0, 0], ["Co", "2c", 0, 0.5, 0.25], ["Rh", "2d", 0, 0.5, 0.75], ["As", "4e", 0, 0, 0.358]], "relaxed_in": "r²SCAN", "starting_structure": "a calculated one from the Alexandria database"}, "values": {"is_altermagnet": false, "largest_spin_moment_within_a_sphere_μB": 1.47}, "ground_state": {"method": "r²SCAN", "program": "dft", "energy_above_hull_meV_per_atom": 7, "magnetic_order": "antiferromagnetic"}, "notes_on_the_results": {"notes": ["It isn't an altermagnet, since a translation takes one spin's atoms to the other's, which makes the two spins' bands the same at every k-point. None of the orders that were searched is one."]}}